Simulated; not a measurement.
{"formula": "Th(AsO4)Cl", "space_group": "C2/m", "property": "elastic stiffness", "method": {"name": "r²SCAN, from the stresses under strains of about 1% with the atoms relaxed, at 0 K", "program": "dft", "known_error": "In our tests of r²SCAN on semiconductors and insulators without moments, the bulk modulus was typically 6% from the measured one (167 crystals), and the shear modulus 4%, mostly too high (57)."}, "notes": ["The constants are the independent ones, in Voigt's notation, with x along a and y in the plane of a and b.", "The first three moduli are a polycrystal's, as Hill's means of Reuss's and Voigt's bounds, and they give the sound speeds and the Debye temperature. The hydrostatic bulk modulus is a single crystal's, in the limit of zero pressure. The minimum conductivity is Cahill's estimate of what vibrations alone would carry in the same solid fully disordered, at high temperature, and isn't the crystal's.", "An elastically stable crystal can still have unstable vibrations.", "The values leave out spin–orbit coupling.", "The remaining notes are on the crystal's structure and ground state.", "The gap in r²SCAN is typically 20 to 30% too narrow, by our tests."], "caution": "Some of these results are doubtful; see the notes after them.", "structure": {"cell": {"a": 10.189, "b": 7.197, "c": 6.812, "beta": 105.19}, "sites": [["Th", "4i", 0.236, 0, 0.1422], ["As", "4i", 0.3636, 0, 0.7325], ["O", "4i", 0.2829, 0, 0.4865], ["O", "4i", 0.4686, 0, 0.229], ["O", "8j", 0.1899, 0.3205, 0.1431], ["Cl", "4i", 0.0209, 0, 0.7674]], "relaxed_in": "r²SCAN", "starting_structure": "a calculated one from the Alexandria database"}, "values": {"bulk_modulus_GPa": 93.6, "shear_modulus_GPa": 28.3, "young_modulus_GPa": 77.2, "poisson_ratio": 0.36, "elastically_stable": true, "elastic_constants_GPa": {"C11": 170, "C12": 47.9, "C13": 63.0, "C22": 193, "C23": 47.0, "C33": 168, "C44": 13.1, "C55": 35.4, "C66": 9.5, "C15": 15.6, "C25": -0.9, "C35": 3.9, "C46": 1.4}, "density_g_per_cm3": 5.6, "hydrostatic_bulk_modulus_GPa": 93.0, "bulk_modulus_bounds_GPa": [93.0, 94.2], "shear_modulus_bounds_GPa": [20.2, 36.5], "universal_anisotropy_index": 4.1, "bulk_over_shear_modulus": 3.3, "young_moduli_along_x_y_z_GPa": [136, 173, 140], "linear_compressibilities_along_x_y_z_per_TPa": [3.76, 3.34, 3.66], "longitudinal_sound_speed_km_per_s": 4.84, "transverse_sound_speed_km_per_s": 2.25, "mean_sound_speed_km_per_s": 2.53, "debye_temperature_K": 292, "minimum_lattice_thermal_conductivity_W_per_m_K": 0.78}, "ground_state": {"method": "r²SCAN", "program": "dft", "energy_above_hull_meV_per_atom": 0, "magnetic_order": "none"}, "notes_on_the_results": {"notes": ["The crystal is so anisotropic that its polycrystal's shear modulus, and what follows from that, is only a rough guide."]}, "run_times": {"this_property": ["r²SCAN relaxation in a fixed cell for the elastic constants, 9 runs (14 atoms, 84 k-points): from 10 s to 28 s (both of those: 6 steps) on 16 vCPUs, summing to 2.9 min."]}}